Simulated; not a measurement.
{"formula": "Cs3Y2BiSe6", "space_group": "C2/m", "property": "electric field gradients and quadrupole couplings", "method": {"name": "r²SCAN+rVV10", "program": "dft", "known_error": "In our tests on 74 crystals, 83 quadrupole couplings of various elements lay typically 10% from the measured ones, and within 25% four times in five, though small ones can be far off."}, "notes": ["The gradients are for atoms at rest. Vzz is the tensor's principal value of largest size. A coupling is the size of eQVzz/h, for the isotope's tabulated quadrupole moment Q (Stone, IAEA, INDC(NDS)-0833, 2021, and for Bi arXiv:2503.19488). A site's number counts its element's sites in the structure's order. The gradients are calculated with harder PAW data than usual, which can change the gradients at elements other than Bi by about a tenth.", "Spin–orbit coupling is left out, which can move the gradients at and beside Bi. In our tests it moved some heavy elements' by next to nothing, and Bi's in Bi₂Se₃ by over half.", "The remaining notes are on the crystal's structure and ground state.", "Without spin–orbit coupling, the gap in r²SCAN+rVV10 of a compound of Pb, Bi or Po can be far wider than the real one, as it is in PbTe and Bi₂Te₃.", "With spin–orbit coupling a gap in r²SCAN+rVV10 is usually too narrow, so it needn't be nearer the real one than the gap without."], "values": {"sites": {"Cs1": {"Vzz_1e21_V_per_m2": -14.5, "asymmetry": 0.07, "isotope": "133Cs", "quadrupole_coupling_size_MHz": 1.2, "highest_NQR_line_MHz": 0.257}, "Cs2": {"Vzz_1e21_V_per_m2": -14.5, "asymmetry": 0.04, "isotope": "133Cs", "quadrupole_coupling_size_MHz": 1.2, "highest_NQR_line_MHz": 0.257}, "Y": {"Vzz_1e21_V_per_m2": 1.66, "asymmetry": 0.03}, "Bi": {"Vzz_1e21_V_per_m2": -6.54, "asymmetry": 0.04, "Vzz_axis": "at 57° to its shortest bond (to Se)", "isotope": "209Bi", "quadrupole_coupling_size_MHz": 66.7, "highest_NQR_line_MHz": 11.1}, "Se1": {"Vzz_1e21_V_per_m2": 12.6, "asymmetry": 0.07}, "Se2": {"Vzz_1e21_V_per_m2": 12.6, "asymmetry": 0.06}}}, "structure": {"cell": {"a": 7.367, "b": 12.755, "c": 8.659, "beta": 106.45}, "sites": [["Cs", "2a", 0, 0, 0], ["Cs", "4g", 0, 0.3359, 0], ["Y", "4h", 0, 0.1669, 0.5], ["Bi", "2d", 0, 0.5, 0.5], ["Se", "4i", 0.222, 0, 0.6882], ["Se", "8j", 0.2334, 0.3297, 0.6892]], "relaxed_in": "r²SCAN+rVV10", "starting_structure": "a calculated one from the Alexandria database"}, "ground_state": {"method": "r²SCAN+rVV10", "program": "dft", "energy_above_hull_meV_per_atom": 0, "magnetic_order": "none"}, "notes_on_the_results": {"notes": ["By Löwdin's projections, Bi's p orbital along the axis of Vzz holds 0.75 electrons, and the two across it 0.73 each on average. These counts move charge from anions to cations, so they compare only between sites with like neighbours, and to about 0.03 electron. In our tests an imbalance of under 0.2 electron followed the gradient poorly."]}, "run_times": {"this_property": ["r²SCAN+rVV10 single point with electric field gradients (12 atoms, 100 k-points, 800 eV cutoff): 45 s on 16 vCPUs (Intel Xeon).", "r²SCAN+rVV10 single point (12 atoms, 100 k-points): 15 s on 16 vCPUs (Intel Xeon).", "Together these used 16 vCPU-minutes."]}}